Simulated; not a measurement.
{"formula": "C12H16CdK2N12O16", "space_group": "C2/m", "property": "band gap", "method": {"name": "HSE06, without phonons or spin–orbit coupling, but for the values that name the coupling", "program": "dft"}, "notes": ["Coordinates of k are in the reciprocal axes of the conventional cell."], "values": {"band_gap_eV": 6.25, "gap_type": "direct", "valence_top_at": "zone-boundary point k = (0, 1, 0)", "conduction_bottom_at": "zone-boundary point k = (0, 1, 0)", "least_direct_gap_eV": 6.25, "band_gap_with_spin_orbit_eV": 6.25}, "structure": {"cell": {"a": 10.458, "b": 16.111, "c": 6.831, "beta": 97.85}, "sites": [["K", "4i", 0.3574, 0, 0.2171], ["Cd", "2a", 0, 0, 0], ["C", "4g", 0, 0.3164, 0], ["C", "4h", 0, 0.3176, 0.5], ["C", "8j", 0.1021, 0.1855, 0.5927], ["C", "8j", 0.1044, 0.1842, 0.0889], ["O", "4g", 0, 0.3923, 0], ["O", "4h", 0, 0.3935, 0.5], ["O", "4i", 0.1044, 0, 0.3308], ["O", "4i", 0.1928, 0, 0.8614], ["O", "8j", 0.1988, 0.1496, 0.6805], ["O", "8j", 0.2021, 0.1483, 0.1713], ["N", "4g", 0, 0.1425, 0], ["N", "4h", 0, 0.1432, 0.5], ["N", "8j", 0.1007, 0.2711, 0.591], ["N", "8j", 0.1013, 0.27, 0.0887], ["H", "8j", 0.071, 0.0487, 0.3935], ["H", "8j", 0.178, 0.302, 0.6699], ["H", "8j", 0.1789, 0.3014, 0.1649], ["H", "8j", 0.1981, 0.0493, 0.7785]], "relaxed_in": "r²SCAN+rVV10", "starting_structure": "a measured one from the Crystallography Open Database"}, "ground_state": {"method": "r²SCAN+rVV10", "program": "dft", "energy_above_hull_meV_per_atom": 0, "band_gap_eV": 5.05, "magnetic_order": "none"}, "notes_on_the_results": {"notes": ["The valence bands are as high at the zone-boundary point k = (0.5, 0.5, −0.5), to within 0.01 eV.", "Spin–orbit coupling doesn't change the gap in r²SCAN on this structure, and so is taken not to change HSE06's."], "on_the_method": {"known_error": "In our tests on 19 crystals other than halides to which it gave over 6 eV, HSE06 missed the measured gap, mostly an edge of absorption, by 0.65 eV on average, and was usually too narrow."}}, "run_times": {"this_property": ["HSE06 single point with band energies (59 atoms, 12 k-points, bands at 5 k-points): 43 s on 16 vCPUs (AMD EPYC).", "r²SCAN single point, 2 runs (59 atoms): 10 s (24 k-points) and 17 s (80 k-points) on 16 vCPUs (AMD EPYC).", "r²SCAN single point with band energies, 2 runs (59 atoms, 24 k-points): 22 s (bands at 51 k-points) and 23 s (bands at 24 k-points) on 16 vCPUs (AMD EPYC).", "r²SCAN+SOC single point with band energies (59 atoms, 24 k-points, with a search for the band edges over many further k-points): 54 s on 16 vCPUs (AMD EPYC).", "Together these used 45 vCPU-minutes.", "Of these, the runs added for a study of the band edges with spin–orbit coupling (methods run: r²SCAN, r²SCAN+SOC) used 34 vCPU-minutes.", "A calculation may also rest on runs that weren't added for it."]}}